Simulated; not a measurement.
{"formula": "CuScSe2", "space_group": "C2/m", "property": "band gap under pressure", "method": {"name": "r²SCAN, from cells of slightly less and more volume with the shape and atoms relaxed, at 0 K", "program": "dft", "known_error": "In our tests of r²SCAN on nine mostly stiff crystals without moments, the gap's dE/d ln V was on average 1.0 eV from the measured one and its dE/dP 7 meV per GPa, though a soft crystal's error per GPa can be many times that."}, "notes": ["The remaining notes are on the crystal's structure and ground state.", "r²SCAN puts Cu's and Ag's filled d levels too high, so such a compound's gap is typically 0.6 to 1.1 eV too narrow, and can close."], "structure": {"cell": {"a": 14.279, "b": 3.897, "c": 6.72, "beta": 117.37}, "sites": [["Cu", "4i", 0.061, 0, 0.3972], ["Sc", "4i", 0.2572, 0, 0.2658], ["Se", "4i", 0.1302, 0, 0.8047], ["Se", "4i", 0.3734, 0, 0.7131]], "relaxed_in": "r²SCAN", "starting_structure": "a calculated one from the Materials Project"}, "values": {"gap_slope_with_pressure_meV_per_GPa": -43.0, "gap_slope_with_log_volume_eV": 2.62, "least_direct_gap_slope_with_log_volume_eV": 1.91, "hydrostatic_bulk_modulus_GPa": 60.8}, "ground_state": {"method": "r²SCAN", "program": "dft", "energy_above_hull_meV_per_atom": 0, "band_gap_eV": 0.9, "magnetic_order": "none"}, "notes_on_the_results": {"notes": ["With 2% less and more volume (steps of 0.02 in ln V), and the shape and atoms relaxed, the pressure changes by +1.27 and −1.16 GPa, which is a bulk modulus of 60.8 GPa. Each 1% of volume changes a by 0.27%, b by 0.27% and c by 0.41%, and the angles too.", "The r²SCAN gap changes by −54 meV when squeezed and by +51 meV when stretched, so dE/d ln V is 2.62 eV and dE/dP is −43.0 meV per GPa.", "The least direct gap changes by −38 meV when squeezed and by +38 meV when stretched, so its dE/d ln V is 1.91 eV and its dE/dP is −31.4 meV per GPa."]}, "run_times": {"this_property": ["r²SCAN relaxation in a fixed cell, 7 runs (8 atoms, 240 k-points): from 14 s to 21 s (both of those: 4 steps) on 16 vCPUs (AMD EPYC), summing to 1.8 min.", "r²SCAN single point with band energies, 3 runs (8 atoms, 135 k-points): from 12 s (bands at 74 k-points) to 13 s (bands at 63 k-points) on 4 vCPUs (AMD EPYC), summing to 37 s.", "Together these used 31 vCPU-minutes."]}}